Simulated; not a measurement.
{"material": "amorphous GaNdO₃ on Si", "family": "amorphous insulators on silicon, germanium and other cubic channels", "design": {"channel": "Si", "host": "Nd", "guest": "Ga", "share": 0.5, "nitrogen": 0}, "what": "one cell of amorphous GaNdO₃", "formula": "Ga21Nd21O63", "method": "Quenched from the melt with the learned potential PET-MAD, which also gave the vibrations, and relaxed with its cell in r²SCAN (our DFT code). The gap with vibrations is from one snapshot, so its difference from the gap at rest is noisy. A gap is at Γ. It passes over one filled level for every 20 anions, and up to as many empty ones that are spread over fewer than ten atoms. The optical permittivity is from r²SCAN in VASP.", "check_against_measurements": {"summary": "This method failed its check, against internal photoemission from one group on 12 channels and photoemission from seven groups on silicon. Between channels, a change in the insulator's conduction edge over the channel's valence edge was 0.68 eV off (root mean square), where 0.5 was allowed and predicting no change gives 0.70. A change of insulator was 0.69 eV off for electrons, against 0.64, and 0.87 for holes, against 0.92. Without silica, both were about twice as far off as predicting no change. Against internal photoemission, the conduction edges of insulators other than silica lay 0.5 eV too low on silicon, on average, and 0.5 eV too high on germanium. Barriers for holes were 0.7 eV too high on average, and Al₂O₃'s and HfO₂'s on silicon 0.9 to 2.3 eV too high. Nine of the alloy channels weren't compared, SiGe among them. The channel's gap, which the barrier for electrons subtracts, is unchecked, as are the density, the permittivity and the bonds.", "properties": {}}, "known_limit": "Where our DFT code holds a lanthanide's 4f shell in the core, it uses pslibrary's PAW files with an added f projector. That projector was set by agreement with VASP, so a repeat in VASP isn't wholly independent.", "caveats": ["The learned potential treated Nd as La. DFT has Nd with its 4f shell in the core, so the edges leave out any 4f levels.", "By our own rule, a cell is partly crystallised if its cations' strongest Bragg peak is over half a perfect crystal's. Glassy ones have 0.15 to 0.4 of it, and some lie between.", "The hybrid's gaps of these glasses can miss those of real films by about 2 eV either way. Silica's is 9.9 eV against a measured 8.9 (Afanas'ev and Stesmans, 2000)."], "quench_ps": 13.8, "partly_crystallised": false, "density_g_cm3": 6.148, "optical_permittivity_zz": 3.855, "gap_ev": {"r2scan": 3.438, "hse06": 4.448, "dielectric_dependent_pbe0": 5.268, "dielectric_dependent_pbe0_with_vibrations": 5.135}, "cations": {"Ga": {"anions_around": 4.286, "median_bond_angstrom": 1.865}, "Nd": {"anions_around": 7.0, "median_bond_angstrom": 2.454}}, "largest_force_left_ev_angstrom": 0.051, "structure_from_learned_potential": {"lattice_angstrom": [[11.576, 0.0, 0.0], [0.0, 11.576, 0.0], [0.0, 0.0, 11.576]], "sites_fractional": [["O", 0.3499, 0.8268, 0.589], ["Nd", 0.3196, 0.9598, 0.4375], ["O", 0.1183, 0.9041, 0.5369], ["O", 0.1998, 0.1022, 0.7804], ["O", 0.1722, 0.9285, 0.9245], ["O", 0.5533, 0.8352, 0.0179], ["Ga", 0.3086, 0.7357, 0.2389], ["Ga", 0.6804, 0.1969, 0.1883], ["Nd", 0.3867, 0.1758, 0.1542], ["Ga", 0.9044, 0.8866, 0.1032], ["Ga", 0.7089, 0.7038, 0.7844], ["Ga", 0.8109, 0.4604, 0.7286], ["Ga", 0.4207, 0.7565, 0.9971], ["O", 0.5057, 0.0195, 0.5012], ["O", 0.0558, 0.4399, 0.066], ["O", 0.7017, 0.354, 0.2255], ["Ga", 0.0653, 0.8762, 0.3864], ["O", 0.2172, 0.1513, 0.2949], ["O", 0.9367, 0.7945, 0.357], ["Nd", 0.7952, 0.3382, 0.4065], ["O", 0.1786, 0.3472, 0.8939], ["O", 0.3847, 0.9409, 0.8111], ["Nd", 0.2869, 0.274, 0.719], ["Ga", 0.4327, 0.6077, 0.7747], ["O", 0.8077, 0.1554, 0.2797], ["O", 0.0154, 0.7754, 0.0716], ["O", 0.9274, 0.2674, 0.8839], ["O", 0.6579, 0.2389, 0.5279], ["O", 0.6335, 0.6532, 0.2591], ["Nd", 0.0624, 0.0942, 0.6004], ["Nd", 0.2173, 0.8394, 0.7446], ["Ga", 0.9474, 0.638, 0.3263], ["O", 0.4299, 0.2337, 0.3714], ["Nd", 0.6246, 0.0196, 0.976], ["O", 0.3025, 0.8191, 0.0961], ["O", 0.6112, 0.4781, 0.4296], ["O", 0.2174, 0.1393, 0.0238], ["O", 0.7176, 0.4836, 0.9982], ["Ga", 0.0423, 0.6135, 0.0734], ["O", 0.0861, 0.6042, 0.404], ["Nd", 0.0361, 0.4554, 0.5458], ["O", 0.4553, 0.6118, 0.0681], ["Nd", 0.7737, 0.1759, 0.6947], ["Nd", 0.6184, 0.8862, 0.3135], ["O", 0.75, 0.5964, 0.6776], ["Nd", 0.6896, 0.6772, 0.0678], ["O", 0.9876, 0.3802, 0.3684], ["Ga", 0.6781, 0.6202, 0.4078], ["O", 0.9187, 0.5848, 0.1789], ["O", 0.802, 0.7368, 0.9067], ["Ga", 0.0769, 0.108, 0.2294], ["O", 0.1877, 0.6218, 0.1498], ["O", 0.1985, 0.8296, 0.3195], ["Nd", 0.0265, 0.0882, 0.93], ["O", 0.4148, 0.568, 0.6228], ["O", 0.3426, 0.5964, 0.3174], ["O", 0.7685, 0.9481, 0.4491], ["O", 0.2697, 0.3588, 0.1345], ["O", 0.8902, 0.1589, 0.5221], ["O", 0.5759, 0.0763, 0.1901], ["Ga", 0.8728, 0.877, 0.8211], ["O", 0.983, 0.782, 0.7473], ["O", 0.6925, 0.362, 0.7679], ["O", 0.5533, 0.7093, 0.7916], ["O", 0.0248, 0.2186, 0.1265], ["O", 0.7656, 0.858, 0.1642], ["Ga", 0.0369, 0.3572, 0.8187], ["Nd", 0.2789, 0.5208, 0.9861], ["Ga", 0.1511, 0.8607, 0.0654], ["Nd", 0.1501, 0.4567, 0.2719], ["O", 0.1463, 0.6226, 0.6661], ["O", 0.6366, 0.0614, 0.7787], ["Ga", 0.0387, 0.6383, 0.785], ["Nd", 0.839, 0.7855, 0.5471], ["O", 0.933, 0.0223, 0.7496], ["Ga", 0.2766, 0.2452, 0.4206], ["O", 0.3356, 0.6978, 0.8679], ["Ga", 0.1506, 0.2937, 0.0497], ["O", 0.4506, 0.266, 0.6196], ["O", 0.8664, 0.96, 0.9628], ["O", 0.9576, 0.4963, 0.7863], ["Ga", 0.3053, 0.053, 0.901], ["Nd", 0.2788, 0.6482, 0.5037], ["O", 0.8356, 0.5901, 0.4315], ["Ga", 0.8557, 0.0649, 0.3981], ["O", 0.2287, 0.3907, 0.4594], ["O", 0.0483, 0.9779, 0.133], ["O", 0.0891, 0.3038, 0.6759], ["O", 0.2513, 0.1442, 0.5403], ["O", 0.4289, 0.457, 0.834], ["O", 0.4419, 0.1299, 0.956], ["Nd", 0.5641, 0.4281, 0.6145], ["O", 0.4243, 0.8363, 0.3107], ["O", 0.6499, 0.7539, 0.4865], ["O", 0.1082, 0.6248, 0.9239], ["Nd", 0.8608, 0.3693, 0.0797], ["Nd", 0.5068, 0.4814, 0.244], ["Ga", 0.5152, 0.1782, 0.4989], ["O", 0.8539, 0.3801, 0.6007], ["O", 0.7438, 0.8501, 0.7182], ["O", 0.4951, 0.3345, 0.1151], ["Nd", 0.5354, 0.909, 0.6783], ["O", 0.0139, 0.0324, 0.3601], ["O", 0.7158, 0.207, 0.0297], ["Nd", 0.5804, 0.3486, 0.9416]]}, "structure_after_r2scan": {"lattice_angstrom": [[11.445, 0.075, -0.387], [0.075, 11.323, -0.088], [-0.387, -0.088, 11.481]], "sites_fractional": [["O", 0.3313, 0.8408, 0.5964], ["Nd", 0.3329, 0.9705, 0.4405], ["O", 0.0618, 0.8942, 0.5443], ["O", 0.1869, 0.0971, 0.7788], ["O", 0.1405, 0.91, 0.906], ["O", 0.5493, 0.8306, 0.0297], ["Ga", 0.3101, 0.7473, 0.2387], ["Ga", 0.662, 0.216, 0.186], ["Nd", 0.3895, 0.1607, 0.1664], ["Ga", 0.9141, 0.8672, 0.1329], ["Ga", 0.6979, 0.6988, 0.7804], ["Ga", 0.8095, 0.4468, 0.7413], ["Ga", 0.4049, 0.8125, 0.962], ["O", 0.5151, 0.0166, 0.5286], ["O", 0.0586, 0.4361, 0.0791], ["O", 0.7035, 0.3821, 0.2358], ["Ga", 0.0636, 0.8806, 0.3833], ["O", 0.2264, 0.1416, 0.2914], ["O", 0.95, 0.8041, 0.295], ["Nd", 0.7904, 0.3424, 0.4201], ["O", 0.1802, 0.3486, 0.9015], ["O", 0.3785, 0.934, 0.8528], ["Nd", 0.3069, 0.2786, 0.7388], ["Ga", 0.4232, 0.6099, 0.7713], ["O", 0.8031, 0.1796, 0.279], ["O", 0.0019, 0.7635, 0.0489], ["O", 0.9369, 0.2356, 0.8249], ["O", 0.6594, 0.2442, 0.5371], ["O", 0.6386, 0.6574, 0.2616], ["Nd", 0.0606, 0.1052, 0.6102], ["Nd", 0.1833, 0.8347, 0.7315], ["Ga", 0.945, 0.6396, 0.3187], ["O", 0.4269, 0.2069, 0.3733], ["Nd", 0.6697, 0.0032, 0.0036], ["O", 0.2994, 0.821, 0.0865], ["O", 0.6233, 0.485, 0.4398], ["O", 0.2236, 0.1254, 0.0298], ["O", 0.7385, 0.4764, 0.9957], ["Ga", 0.0391, 0.6044, 0.0657], ["O", 0.0915, 0.6134, 0.3994], ["Nd", 0.0421, 0.4639, 0.5348], ["O", 0.4951, 0.5447, 0.0578], ["Nd", 0.7707, 0.1604, 0.7052], ["Nd", 0.6234, 0.8774, 0.3002], ["O", 0.7165, 0.5714, 0.6902], ["Nd", 0.6845, 0.6624, 0.0658], ["O", 0.9708, 0.404, 0.3432], ["Ga", 0.6859, 0.6304, 0.4177], ["O", 0.909, 0.587, 0.1682], ["O", 0.7875, 0.7384, 0.9106], ["Ga", 0.0847, 0.1006, 0.2214], ["O", 0.1902, 0.6314, 0.1513], ["O", 0.209, 0.826, 0.3496], ["Nd", 0.0236, 0.077, 0.929], ["O", 0.4142, 0.5726, 0.6167], ["O", 0.3531, 0.6049, 0.3194], ["O", 0.7812, 0.9524, 0.4253], ["O", 0.2843, 0.3583, 0.1426], ["O", 0.8879, 0.1677, 0.5237], ["O", 0.5811, 0.0678, 0.1861], ["Ga", 0.8672, 0.866, 0.8308], ["O", 0.9691, 0.7645, 0.7482], ["O", 0.6911, 0.3442, 0.7724], ["O", 0.5411, 0.719, 0.7951], ["O", 0.0293, 0.2113, 0.1124], ["O", 0.7583, 0.8641, 0.1479], ["Ga", 0.0433, 0.348, 0.8045], ["Nd", 0.2936, 0.5227, 0.9903], ["Ga", 0.1421, 0.8412, 0.0461], ["Nd", 0.1595, 0.4671, 0.2696], ["O", 0.138, 0.6233, 0.6616], ["O", 0.6412, 0.0477, 0.8022], ["Ga", 0.0387, 0.6234, 0.7866], ["Nd", 0.849, 0.8147, 0.5559], ["O", 0.9239, 0.0012, 0.7407], ["Ga", 0.2776, 0.2405, 0.4283], ["O", 0.3266, 0.696, 0.8658], ["Ga", 0.1581, 0.2932, 0.0522], ["O", 0.438, 0.2758, 0.6047], ["O", 0.8688, 0.9594, 0.9699], ["O", 0.9545, 0.4879, 0.8101], ["Ga", 0.3025, 0.0719, 0.8982], ["Nd", 0.2766, 0.6617, 0.4965], ["O", 0.8518, 0.6251, 0.4435], ["Ga", 0.8617, 0.078, 0.3888], ["O", 0.2242, 0.3896, 0.448], ["O", 0.0584, 0.9618, 0.1351], ["O", 0.1113, 0.319, 0.666], ["O", 0.2435, 0.134, 0.539], ["O", 0.4198, 0.454, 0.8256], ["O", 0.4106, 0.1922, 0.8997], ["Nd", 0.5642, 0.4315, 0.6166], ["O", 0.4239, 0.8585, 0.3004], ["O", 0.653, 0.7701, 0.4857], ["O", 0.1192, 0.6179, 0.9261], ["Nd", 0.8669, 0.3708, 0.1234], ["Nd", 0.5143, 0.4793, 0.2465], ["Ga", 0.5195, 0.1759, 0.5094], ["O", 0.8676, 0.4023, 0.602], ["O", 0.7352, 0.8426, 0.7122], ["O", 0.5182, 0.2998, 0.1381], ["Nd", 0.5304, 0.9106, 0.6998], ["O", 0.0194, 0.0432, 0.3555], ["O", 0.7206, 0.2109, 0.0371], ["Nd", 0.5821, 0.3595, 0.9522]]}, "run_times": ["r²SCAN and HSE06 on the channel's crystal in our DFT code (8 atoms): 26 s on 16 vCPUs (Intel Xeon).", "melt, quench and vibrations of the glass with PET-MAD, 6 runs (105 atoms): 993 to 2,172 s each on 4 vCPUs (AMD EPYC, Intel Xeon).", "r²SCAN relaxation of the glass in our DFT code, 6 runs (105 atoms): 308 to 794 s each on 16 vCPUs (AMD EPYC, Intel Xeon).", "levels of the glass in our DFT code, once with HSE06 and twice with dielectric-dependent PBE0, 6 runs (105 atoms): 303 to 572 s each on 16 vCPUs (AMD EPYC, Intel Xeon).", "melt and quench of the insulator on the channel with PET-MAD, 10 runs (219 atoms): 493 to 1,803 s each on 16 vCPUs (AMD EPYC, Intel Xeon).", "r²SCAN relaxation of the stack in our DFT code, 10 runs (219 atoms): 179 to 443 s each on 16 vCPUs (Intel Xeon)."]}